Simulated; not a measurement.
{"formula": "TaV5W4", "space_group": "P4/mmm", "property": "plasma frequency and Fermi velocity", "method": {"name": "r²SCAN", "program": "The DFT code and BoltzTraP2 26.3.1", "known_error": "In our tests on 28 metals, its plasma frequencies missed the measured ones by 13% in the median and were mostly too high, most of all in the magnets Fe and FeSn, at 1.7 and 2.6 times the measured."}, "notes": ["BoltzTraP2 interpolated the bands from 6045 irreducible k-points. The sums over the Fermi surface are at 300 K, without spin–orbit coupling. The plasma frequency is Drude's, unscreened. All electrons are taken to have one mean free path λ, which isn't calculated. Correlations that make electrons heavier are left out."], "values": {"plasma_frequency_eV": 6.4, "rms_fermi_velocity_1e5_m_per_s": 4.73, "resistivity_times_mean_free_path_1e-16_ohm_m2": 6.22, "lowest_plasma_frequency_eV": 5.1, "highest_plasma_frequency_eV": 6.96, "resistivity_times_mean_free_path_along_best_axis_1e-16_ohm_m2": 5.16, "resistivity_times_mean_free_path_along_worst_axis_1e-16_ohm_m2": 10.5}, "structure": {"cell": {"a": 3.078, "c": 15.477}, "sites": [["Ta", "1a", 0, 0, 0], ["V", "1d", 0.5, 0.5, 0.5], ["V", "2h", 0.5, 0.5, 0.1071], ["V", "2h", 0.5, 0.5, 0.3028], ["W", "2g", 0, 0, 0.2029], ["W", "2g", 0, 0, 0.4014]], "relaxed_in": "r²SCAN", "starting_structure": "a calculated one from the Alexandria database"}, "ground_state": {"method": "r²SCAN", "program": "dft", "energy_above_hull_meV_per_atom": 59, "magnetic_order": "none"}, "notes_on_the_results": {"notes": ["The plasma frequency is 6.96 eV in the ab plane and 5.10 along c, with a root mean square of 6.40. On their own k-mesh, these sums have 1.03 states per eV and atom at the Fermi level.", "The resistivity times λ is 5.16 × 10⁻¹⁶ Ω m² in the ab plane and 10.5 along c, with a harmonic mean of 6.22."]}, "run_times": {"this_property": ["r²SCAN single point with band energies (10 atoms, 324 k-points, bands at 63 k-points): 16 s on 4 vCPUs (AMD EPYC).", "r²SCAN single point with band energies, 15 runs (10 atoms, 324 k-points): from 9 s (bands at 144 k-points) to 30 s (bands at 1,209 k-points) on 16 vCPUs (AMD EPYC), summing to 5.0 min.", "BoltzTraP2, band interpolation and Boltzmann transport, 5 runs (10 atoms, 15 bands): from 7 s (144 irreducible k-points) to 44 s (2,277 irreducible k-points) on 4 vCPUs (AMD EPYC), summing to 83 s.", "BoltzTraP2, band interpolation and Boltzmann transport (10 atoms, 15 bands, 6,045 irreducible k-points): 3.6 min on 32 vCPUs (AMD EPYC).", "Together these used 3.4 vCPU-hours."]}}